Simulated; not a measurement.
{"formula": "K2SnCl4F2", "space_group": "C2/m", "property": "relaxed structure and formation energy", "method": {"name": "r²SCAN+rVV10", "program": "dft"}, "notes": ["The values with spin–orbit coupling rest on a further run, with no atom moved. All the others leave it out.", "The hull is built from a list of measured and predicted phases of these elements, in the same method. Most of those were relaxed by a learned potential and then loosely by DFT, which in a few left the potential's cell as it was.", "A label such as Cl1 counts that element's sites, in the structure's order.", "The formation energy is relative to bcc K, grey Sn, Cl₂ molecules and F₂ molecules.", "Our list of phases has no other structure of this formula, so none was compared.", "The gap of a halide in r²SCAN+rVV10 is typically 25 to 35% too narrow, by our tests."], "caution": "Some of these results are doubtful; see the notes after them.", "structure": {"cell": {"a": 8.99, "b": 9.713, "c": 6.525, "beta": 131.46}, "sites": [["K", "4g", 0, 0.2096, 0], ["Sn", "2c", 0, 0, 0.5], ["Cl", "4h", 0, 0.2507, 0.5], ["Cl", "4i", 0.2971, 0, 0.9802], ["F", "4i", 0.1494, 0, 0.3732]], "relaxed_in": "r²SCAN+rVV10", "before_relaxation": {"source": "a calculated one, made by putting other elements into a structure from the Materials Project or the Crystallography Open Database and relaxing it with the learned potential PET-OMat", "space_group": "C2/m", "cell": {"a": 10.261, "b": 9.777, "c": 6.864, "beta": 130.94}, "sites": [["K", "4g", 0, 0.2188, 0], ["Sn", "2c", 0, 0, 0.5], ["Cl", "4h", 0, 0.2508, 0.5], ["Cl", "4i", 0.293, 0, 0.9205], ["F", "4i", 0.0883, 0, 0.3064]]}}, "values": {"formation_energy_eV_per_atom": -2.192, "energy_above_hull_meV_per_atom": 16, "cohesive_energy_eV_per_atom": 3.56, "band_gap_eV": 3.8, "gap_is_direct": true, "least_direct_gap_eV": 3.8, "density_g_per_cm3": 2.93, "volume_Å3_per_atom": 23.72, "magnetic_order": "none", "formation_energy_with_spin_orbit_eV_per_atom": -2.19, "band_gap_with_spin_orbit_eV": 3.8, "least_direct_gap_with_spin_orbit_eV": 3.8, "dimensions_of_bonding": 3, "is_polar": false, "nearest_neighbours_Å": {"Sn–F": 1.99, "Sn–Cl": 2.42, "K–F": 2.75}, "neighbours": {"K": "2 F at 2.75 Å (84° apart) and 8 Cl at 3.29 to 3.43 Å", "Sn": "2 F at 1.99 Å (180° apart) and 4 Cl (2 at 2.42 and 2 at 2.43 Å) [SnF₂Cl₄ octahedron, angles 86 to 94°]", "Cl1": "1 Sn at 2.43 Å and 4 K (2 at 3.29 and 2 at 3.40 Å)", "Cl2": "1 Sn at 2.42 Å and 4 K (2 at 3.31 and 2 at 3.43 Å)", "F": "1 Sn at 1.99 Å and 2 K at 2.75 Å"}, "shortest_distances_of_other_pairs_Å": {"K–Sn": 3.85}, "lowest_mixture_of_other_formulas": [{"formula": "K2SnCl6", "space_group": "P2_1/c", "share_of_atoms": 0.667, "formation_energy_eV_per_atom": -1.794, "structure_is_from": "the Materials Project"}, {"formula": "K2SnF6", "space_group": "P-3m1", "share_of_atoms": 0.333, "formation_energy_eV_per_atom": -3.036, "structure_is_from": "the Materials Project"}], "energy_above_that_mixture_meV_per_atom": 16}, "notes_on_the_results": {"notes": ["DFT reaches this structure both by itself and after a learned potential has taken the relaxation's first steps. No distortion of lower symmetry was looked for, except any that an order of spins or orbitals brings, so the crystal may be unstable against one.", "The crystal's relaxation moved far from the starting structure.", "No moments survive from a start with parallel spins.", "The band gap is direct, at Γ."], "on_the_method": {"known_error": "On compounds with a large volume per atom in our tests, it missed measured formation enthalpies by 0.06 eV per atom and volumes by 1.7% on average. Its competing phases and elements may have used any of our builds. Put on one zero, their energies agreed within 0.13 meV per atom in nine of ten, but about one magnetic run in fifty ended in another state."}}, "run_times": {"relaxation_and_ground_state": ["r²SCAN+rVV10 single point, 4 runs (9 atoms): from 3 s (3×3×3 k-mesh) to 9 s (192 k-points) on 4 vCPUs (AMD EPYC), summing to 30 s.", "r²SCAN+rVV10 relaxation, 2 runs (9 atoms, 48 k-points): 5 s (2 steps) and 12 s (8 steps) on 16 vCPUs.", "r²SCAN+rVV10 relaxation, 2 runs (9 atoms, 3×3×3 k-mesh): 5 s (2 steps) and 10 s (7 steps) on 4 vCPUs (AMD EPYC).", "r²SCAN+rVV10 single point with band energies (9 atoms, 48 k-points, bands at 96 k-points): 8 s on 16 vCPUs (AMD EPYC).", "r²SCAN+rVV10 single point with band energies (9 atoms, 48 k-points, bands at 5 k-points): 4 s on 4 vCPUs (AMD EPYC).", "r²SCAN+rVV10+SOC single point with band energies (9 atoms, 3×3×3 k-mesh, bands at 10 k-points): 6 s on 16 vCPUs (AMD EPYC).", "Together these used 12 vCPU-minutes."]}}